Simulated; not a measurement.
{"formula": "Rb2AgBi", "space_group": "Cmcm", "property": "Bader charges", "method": {"name": "r²SCAN+rVV10, with Bader's analysis of the density", "program": "our DFT code", "known_error": "In our tests on over 100 crystals, our DFT code's and VASP's mean charges of an element differed by 0.01 e in the median, and by about 0.3 e at most, in perchlorates, where our DFT code's match a calculation with all the electrons."}, "notes": ["A Bader charge is not an oxidation state: in a salt it's usually smaller, and in an alloy it also counts how the atoms share the space.", "Our own script averages the atoms' charges, and gives any maximum of the density on a bond between two like atoms of a non-metal or metalloid to those atoms.", "The values leave out spin–orbit coupling.", "The remaining notes are on the crystal's structure and ground state.", "The gap in r²SCAN+rVV10 is typically 20 to 30% too narrow, by our tests.", "With spin–orbit coupling a gap in r²SCAN+rVV10 is usually too narrow, so it needn't be nearer the real one than the gap without."], "values": {"mean_charges_e": {"Rb": 0.71, "Ag": -0.35, "Bi": -1.07}, "mean_basin_volumes_Å3": {"Rb": 32.1, "Ag": 35.9, "Bi": 53.6}}, "structure": {"cell": {"a": 11.047, "b": 8.486, "c": 6.56}, "sites": [["Rb", "8g", 0.1706, 0.3453, 0.25], ["Ag", "4a", 0, 0, 0], ["Bi", "4c", 0, 0.7367, 0.25]], "relaxed_in": "r²SCAN+rVV10", "starting_structure": "a calculated one, made by putting other elements into a structure from the Materials Project or the Crystallography Open Database and relaxing it with the learned potential PET-OMat"}, "ground_state": {"method": "r²SCAN+rVV10", "program": "our DFT code", "energy_above_hull_meV_per_atom": 0, "magnetic_order": "none"}, "run_times": {"this_property": ["Our DFT code, r²SCAN+rVV10 single point with Bader charges (8 atoms, 144 k-points): 39 s on 4 vCPUs (Intel Xeon)."]}}